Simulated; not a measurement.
{"formula": "SrI2", "space_group": "Pbca", "property": "refractive index and optical absorption", "method": {"name": "r²SCAN+rVV10 by independent particles, moved to HSE06's gap, without excitons, local fields, phonons or spin–orbit coupling", "program": "dft", "known_error": "In our tests on 54 crystals with direct gaps over 1.2 eV, it missed the refractive index measured below the gap by 3% on average, while Abbe numbers were about a quarter too high, and absorption near the edge was often only half the measured."}, "notes": ["If p, d or f levels of I form a band edge, spin–orbit coupling mixes them, which can brighten a weak or forbidden transition, though not one that parity forbids, and can shrink the spread between polarisations.", "The onsets rest on HSE06's gap, which is too narrow in such halides, and leave out excitons, which lower a real edge and so take back part of that error. In our tests on five, that gap lay from 1.5 eV under the measured edge of absorption to 0.3 above it.", "Coordinates of k are in the reciprocal axes of the conventional cell.", "The remaining notes are on the crystal's structure and ground state.", "The gap of a halide in r²SCAN+rVV10 is typically 25 to 35% too narrow, by our tests.", "With spin–orbit coupling a gap in r²SCAN+rVV10 is usually too narrow, so it needn't be nearer the real one than the gap without."], "caution": "Some of these results are doubtful; see the notes after them.", "values": {"refractive_index_at_long_wavelengths": 1.97, "electronic_permittivity": 3.87, "refractive_index_at_589_nm": 2.02, "refractive_index_at_589_nm_by_polarisation": {"along a": 2.02, "along b": 2.02, "along c": 2.03}, "birefringence_at_long_wavelengths": 0.013, "birefringence_at_589_nm": 0.013, "abbe_number": 24, "onset_of_direct_absorption_at_1_per_μm_eV": 5.05, "onset_above_band_gap_eV": 0.11, "onset_of_direct_absorption_at_10_per_μm_eV": 5.31, "direct_absorption_at_589_nm_per_μm": 0, "efficiency_of_an_ideal_solar_cell_0.5_μm_thick_by_direct_absorption_percent": 0.0}, "measured": ["Measured on SrI2 (Pbca): refractive index 2.05 (at 435 nm, Eu-doped).", "Measured on SrI2 (Pbca): refractive index 2.05 (at 435 nm, Eu-doped scintillator, at emission maximum)."], "structure": {"cell": {"a": 7.89, "b": 15.143, "c": 8.273}, "sites": [["Sr", "8c", 0.222, 0.109, 0.0521], ["I", "8c", 0.0069, 0.0365, 0.7298], ["I", "8c", 0.168, 0.7008, 0.3962]], "relaxed_in": "r²SCAN+rVV10", "starting_structure": "a measured one from the Crystallography Open Database"}, "ground_state": {"method": "r²SCAN+rVV10", "program": "dft", "energy_above_hull_meV_per_atom": 0, "magnetic_order": "none"}, "notes_on_the_results": {"notes": ["Every transition is moved up by 0.51 eV, which makes the least direct gap 4.94 eV, as in HSE06. That is also its band gap.", "The transition across r²SCAN+rVV10's least direct gap, at a point near k = (0, 0, 0.26), is weak: its Kane energy 2|p|²/m is 0.04 eV, as a mean over polarisations (0.00 along a, 0.13 along b and 0.00 along c). That is summed over the 2 transitions within about 0.03 eV of the lowest. The first transition at that point whose mean Kane energy is 1 eV or more lies 0.60 eV higher.", "Some polarisation reaches 1 per μm at 5.01 eV, and at 5.11 eV all of them do, a spread of 0.09 eV. By axis, it is first reached at 5.07 eV along a, 5.01 eV along b and 5.11 eV along c.", "Up to 12 eV, the mean ε₂, smoothed by 0.1 eV, has a peak of 7.9 at 6.7 eV.", "Spin–orbit coupling, which is left out, narrows the least direct gap by 0.35 eV, and may move the onsets by as much.", "The remaining notes are on the crystal's structure and ground state.", "The ground state's band edges weren't searched for again with spin–orbit coupling, so its gap with that may be too wide."]}, "run_times": {"this_property": ["HSE06 single point with band energies (24 atoms, 8 k-points, bands at 6 k-points): 34 s on 32 vCPUs (AMD EPYC).", "r²SCAN+rVV10 single point with independent-particle optics (24 atoms, 18 k-points, 380 bands, k·p interpolation between the k-points): 3.5 min on 4 vCPUs (AMD EPYC).", "r²SCAN+rVV10 single point with independent-particle optics (24 atoms, 18 k-points, 1 k-point for the optics, 114 empty bands): 37 s on 16 vCPUs (AMD EPYC).", "Together these used 42 vCPU-minutes."]}}